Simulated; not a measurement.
{"formula": "SrPdRuO6", "space_group": "P312", "property": "phonon spectrum", "method": {"name": "harmonic phonons by finite displacements in r²SCAN", "program": "Our DFT code for the forces and phonopy 4.13 for the interpolation, with our own scripts for the force constants and sums", "known_error": "In our tests of r²SCAN, 11 of 136 crystals with a measured structure had an imaginary mode, and in 7 crystals whose lowest mode was at 20i to 73i cm⁻¹, VASP's lay within 9 cm⁻¹ of it."}, "notes": ["The force constants are from frozen waves at 6 distinct wavevectors, on a superlattice that is at least 10 Å across.", "Its magnetic state has less symmetry than its space group, as has any distortion that comes with it, which can split modes, and where it makes two kinds of one named point, the softer is listed.", "The electrons are smeared by 0.15 eV, which weakens any anomaly that comes from the Fermi surface.", "The zone's boundary is listed only where a wave doubles the cell.", "The k-points can move a metal's low modes far: in our tests a denser mesh raised one by half in one metal, and made a large imaginary one real in another.", "The spectrum is that of this magnetic state, and weak moments that the real metal lacks could hide an instability.", "The dispersion's lines are in the reciprocal axes of the conventional cell, and run from Γ up to the wave that doubles the primitive cell. A point with * is interpolated, which is least sure for the lowest branches, and can make a real mode imaginary. The moments make some equivalent directions unlike. Each line is only one of those, and its indices don't say which.", "A negative frequency is an imaginary one.", "The remaining notes are on the crystal's structure and ground state.", "Without a U, r²SCAN can turn an insulating oxide or halide with moments into a metal.", "r²SCAN can give a metal moments that are too large, or that the real one lacks, and can choose the wrong order."], "caution": "Some of these results are doubtful; see the notes after them.", "structure": {"cell": {"a": 5.193, "c": 5.308}, "sites": [["Sr", "1a", 0, 0, 0], ["Pd", "1d", "1/3", "2/3", 0.5], ["Ru", "1f", "2/3", "1/3", 0.5], ["O", "6l", 0.3824, 0.0092, 0.7015]], "relaxed_in": "r²SCAN", "starting_structure": "a calculated one from the Alexandria database"}, "values": {"has_imaginary_modes": true, "most_imaginary_frequency_cm-1": -99, "most_imaginary_at": "M", "highest_frequency_cm-1": 682, "optical_frequencies_at_gamma_cm-1": [96, 121, 122, 126, 200, 211, 236, 243, 243, 303, 304, 315, 428, 465, 492, 508, 521, 539, 546, 576, 586, 598, 603, 682], "frequencies_at_zone_boundary_cm-1": {"M": [-99, 74, 92, 102, 110, 129, 141, 185, 200, 234, 236, 266, 267, 297, 323, 460, 475, 496, 508, 529, 544, 558, 565, 567, 598, 605, 652], "L": [-50, 61, 95, 108, 115, 131, 150, 186, 191, 232, 234, 266, 266, 307, 318, 474, 482, 490, 518, 548, 554, 557, 559, 573, 576, 615, 615], "A": [62, 63, 92, 96, 104, 138, 141, 201, 202, 239, 245, 256, 302, 307, 309, 454, 485, 493, 514, 524, 540, 545, 561, 587, 588, 624, 651]}, "dispersion_cm-1": {"(ζ, 0, 0)": {"ζ = 0": [0, 0, 0, 96, 121, 122, 126, 200, 211, 236, 243, 243, 303, 304, 315, 428, 465, 492, 508, 521, 539, 546, 576, 586, 598, 603, 682], "ζ = 1/8*": [-21, 33, 55, 98, 120, 122, 136, 192, 211, 237, 241, 245, 298, 305, 316, 433, 468, 493, 507, 514, 544, 548, 574, 587, 596, 602, 679], "ζ = 1/4*": [-14, 56, 95, 104, 116, 123, 157, 172, 211, 231, 244, 253, 286, 304, 317, 445, 472, 494, 504, 509, 550, 553, 570, 586, 593, 600, 671], "ζ = 1/2": [36, 75, 102, 106, 122, 128, 168, 185, 199, 231, 244, 261, 266, 302, 314, 463, 469, 493, 504, 518, 548, 557, 569, 581, 591, 596, 660]}, "(ζ, ζ, 0)": {"ζ = 0": [0, 0, 0, 96, 121, 122, 126, 200, 211, 236, 243, 243, 303, 304, 315, 428, 465, 492, 508, 521, 539, 546, 576, 586, 598, 603, 682], "ζ = 1/8*": [-36, 46, 72, 93, 119, 120, 145, 179, 211, 236, 244, 254, 286, 302, 320, 442, 470, 493, 502, 519, 545, 555, 568, 585, 592, 606, 672], "ζ = 1/3*": [65, 83, 109, 112, 116, 133, 150, 190, 196, 205, 249, 258, 273, 293, 322, 455, 470, 505, 514, 527, 539, 553, 555, 565, 592, 630, 643], "ζ = 1/2": [36, 75, 102, 106, 122, 128, 168, 185, 199, 231, 244, 261, 266, 302, 314, 463, 469, 493, 504, 518, 548, 557, 569, 581, 591, 596, 660]}, "(0, 0, ζ)": {"ζ = 0": [0, 0, 0, 96, 121, 122, 126, 200, 211, 236, 243, 243, 303, 304, 315, 428, 465, 492, 508, 521, 539, 546, 576, 586, 598, 603, 682], "ζ = 1/24*": [-5, 11, 12, 96, 122, 122, 126, 200, 211, 236, 243, 244, 303, 305, 315, 428, 466, 492, 508, 521, 539, 546, 576, 587, 598, 603, 682], "ζ = 1/4*": [37, 43, 63, 103, 116, 128, 132, 201, 207, 235, 242, 250, 304, 309, 310, 440, 476, 491, 512, 522, 539, 546, 566, 592, 595, 607, 669], "ζ = 1/2": [62, 63, 92, 96, 104, 138, 141, 201, 202, 239, 245, 256, 302, 307, 309, 454, 485, 493, 514, 524, 540, 545, 561, 587, 588, 624, 651]}}, "density_of_states": {"bin_width_cm-1": 40, "percent_of_modes": [1, 6, 9, 9, 6, 6, 10, 7, 1, 0, 0, 6, 9, 10, 11, 4, 3, 0], "percent_imaginary": 0.9}, "mean_frequency_cm-1": null, "zero_point_energy_meV_per_atom": null, "vibrational_entropy_J_per_K_mol_atoms": null, "isochoric_heat_capacity_J_per_K_mol_atoms": null}, "ground_state": {"method": "r²SCAN", "program": "our DFT code", "energy_above_hull_meV_per_atom": 42, "magnetic_order": "ferromagnetic"}, "notes_on_the_results": {"notes": ["The imaginary modes weren't calculated again with more k-points, although too few can make one where the bands are steep.", "There are imaginary modes at 2 of the 6 wavevectors that were calculated. The lowest calculated mode is 99i cm⁻¹ at M. It has 50% of its kinetic energy on O, 32% on Ru and 16% on Pd, and moves the atoms mostly perpendicular to c. O moves furthest. So in r²SCAN the crystal would distort at 0 K, but that functional can invent such a mode in a magnetic metal. In our test it gave a stable ferromagnet (hcp Co) a mode of about 250i cm⁻¹ in two codes, where PBEsol has a real one at 266 cm⁻¹.", "The sums over the modes don't count as values, since they need every mode to be real. With every imaginary mode, which is 0.9% of all, taken as a real one of the same size, the sums over the zone give a mean frequency of 343 cm⁻¹, a zero-point energy of 63.8 meV per atom, and at 298 K an entropy of 21.5 and a heat capacity of 19.3 J/(K·mol of atoms). The lowest gap in the spectrum runs from 326 to 428 cm⁻¹.", "It's calculated as a metal, without LO–TO splitting, so if the real crystal has a gap, the top of each band of modes may be too low.", "The forces are those of its calculated ferromagnetic order at 0 K.", "The remaining notes are on the crystal's structure and ground state.", "A distortion to a lower symmetry strains the crystal by up to 0.9% and shifts atoms by up to 0.03 Å, which is averaged out in the structure that is given.", "The ground state leaves out spin–orbit coupling, which is strong on Ru, and can change or remove the moments, and with them the order and any gap."]}, "run_times": {"this_property": ["Our DFT code, r²SCAN single point, 128 runs (spin-polarised): from 21 s (9 atoms, 480 k-points) to 72 s (18 atoms, 240 k-points) on 16 vCPUs (AMD EPYC), summing to 98 min.", "phonopy, phonon spectrum and thermal properties from given force constants (9 atoms): 2 s on 4 vCPUs (AMD EPYC).", "phonopy, phonon density of states from given force constants (9 atoms): 2 s on 4 vCPUs (AMD EPYC).", "phonopy, phonon dispersion from given force constants (9 atoms): 2 s on 4 vCPUs (AMD EPYC).", "Together these used 26 vCPU-hours."]}}